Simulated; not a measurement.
{"material": "amorphous Hf₇₆Al₁₆Ti₈ oxide", "nominal_atomic_percent": {"Al": 5.48, "Hf": 26.03, "O": 65.75, "Ti": 2.74}, "how_its_cells_were_made": "The learned potential PET-MAD-S 1.6 cooled 6 melts of about 101 atoms (starting temperature 3900 to 4500 K) at 87 to 99 K/ps, with its pressure corrected to DFT's, to 45% of their starting temperature, and then to 300 K in a few ps. VASP, in r²SCAN+rVV10 without spin, then relaxed each glass's atoms and volume at 0 K. Springs kept the hot anions from pairing. So fast a quench leaves more disorder than a real glass has, and the composition may really crystallise or unmix.", "cell": "Number 6 of 6. One cell's values scatter about the glass's.", "atoms_in_the_cell": {"Al": 6, "Hf": 27, "O": 67, "Ti": 2}, "structure": {"method": "A learned potential's quench, last relaxed in r²SCAN+rVV10 by our DFT code.", "cubic_cell_side_angstrom": 10.661, "positions_angstrom": {"Al": [[10.64, 10.48, 8.3], [7.7, 2.51, 3.78], [0.97, 8.41, 6.2], [2.01, 0.97, 3.34], [8.41, 8.19, 5.47], [4.6, 5.69, 10.21]], "Hf": [[3.3, 6.22, 4.22], [8.18, 9.82, 2.58], [8.56, 9.35, 10.14], [0.34, 5.44, 5.74], [4.19, 10.2, 4.77], [0.6, 6.22, 1.93], [1.63, 7.74, 9.79], [3.78, 2.76, 5.73], [1.15, 2.9, 7.81], [3.32, 9.22, 1.75], [8.44, 5.41, 3.53], [5.21, 1.39, 1.24], [5.23, 2.75, 8.59], [3.19, 0.46, 9.34], [8.62, 3.13, 6.94], [2.61, 3.56, 0.97], [5.36, 8.46, 9.89], [10.31, 2.31, 2.19], [6.45, 0.03, 7.11], [3.69, 8.07, 7.13], [10.28, 4.31, 10.19], [9.65, 0.5, 5.21], [8.17, 1.79, 10.02], [5.38, 4.21, 2.79], [8.81, 6.26, 7.87], [5.78, 5.64, 7.11], [5.98, 7.66, 2.72]], "O": [[4.07, 2.73, 2.19], [1.34, 0.9, 8.57], [9.62, 8.96, 1.33], [3.35, 6.84, 9.87], [3.9, 8.28, 3.59], [7.51, 4.69, 7.7], [4.68, 7.88, 1.17], [4.11, 6.31, 6.13], [4.89, 0.75, 8.34], [0.09, 9.94, 6.61], [7.16, 1.96, 8.01], [1.66, 7.77, 7.75], [1.5, 10.05, 2.65], [6.88, 5.62, 1.96], [7.75, 7.35, 3.95], [6.44, 2.32, 2.55], [7.7, 0.25, 0.69], [6.9, 4.13, 4.2], [6.76, 9.59, 9.0], [1.53, 3.59, 9.72], [4.85, 4.72, 8.8], [1.65, 6.98, 5.22], [5.36, 3.6, 6.67], [9.37, 9.34, 4.21], [7.42, 6.97, 6.56], [10.4, 0.77, 0.8], [0.34, 1.33, 3.96], [9.12, 3.49, 3.25], [5.26, 1.09, 5.64], [2.37, 5.49, 2.57], [2.64, 9.29, 5.82], [8.06, 1.87, 5.44], [0.03, 9.21, 9.61], [9.96, 7.38, 6.31], [9.04, 0.26, 8.89], [3.18, 2.49, 7.7], [8.53, 7.55, 9.38], [9.12, 4.71, 5.63], [3.68, 9.18, 8.82], [7.28, 8.28, 1.04], [0.51, 6.22, 10.39], [0.56, 4.17, 1.39], [6.14, 6.51, 10.28], [6.26, 2.43, 10.39], [5.2, 9.26, 6.3], [10.52, 4.98, 7.8], [2.18, 9.88, 0.06], [10.35, 1.97, 6.63], [4.31, 4.74, 0.93], [8.65, 1.0, 3.18], [3.89, 0.23, 2.76], [5.18, 6.11, 3.63], [3.72, 2.11, 10.42], [4.65, 10.27, 0.31], [9.62, 2.87, 8.83], [9.24, 6.05, 1.63], [6.31, 9.6, 3.31], [10.47, 5.87, 3.8], [2.84, 1.16, 4.86], [1.72, 3.95, 6.06], [8.54, 5.23, 9.82], [1.72, 2.09, 2.02], [9.08, 3.0, 0.64], [5.3, 7.32, 8.15], [8.0, 9.81, 6.22], [1.59, 7.91, 1.33], [3.91, 4.16, 4.33]], "Ti": [[7.81, 6.38, 0.4], [0.54, 9.88, 1.07]]}}, "density": {"method": "The volume that VASP's r²SCAN+rVV10 gave after the learned potential's quench.", "known_error": "It was 4% from the measured density (root mean square) in 45 oxide glasses and dense films.", "g_per_cm3": 8.43}, "thermal_conductivity": {"method": "Calculated by the harmonic theory of Allen and Feldman, in r²SCAN+rVV10 without spin, by our plane-wave PAW DFT code. That relaxed the cell's atoms again at its volume, to 0.003 eV/Å, and found its force constants by perturbation theory, at 500 eV and Γ. They were interpolated to 4×4×4 wavevectors, with the long-ranged forces of the Born charges. A mode's diffusivity sums its couplings to the others by the heat flux, and we gave that sum's delta function a Gaussian's standard deviation of 1.2 meV, which is four spacings of the lower half of the modes. The modes have Bose–Einstein statistics, and the structure is frozen at every temperature. Anharmonicity, the long free paths of sound waves, any electrons' heat and a film's interfaces are left out.", "known_error": "It usually reads low, and it failed its check on films. For about 55 bulk oxide glasses at room temperature, it gave a median 0.8 of the measured value, and 0.65 to 1.1 for eight in ten. About a quarter of those were measured as diffusivities, which we multiplied by our own heat capacities. For 19 oxide and nitride films the median was 0.8 too, but that range was 0.5 to 1.6, and it predicted the changes between one laboratory's films no better than assuming none. In–Zn and In–Ga–Zn oxides read 0.45 to 0.75, and no oxide of Hf or Zr could be checked. Other temperatures are nearly unchecked, and the cold values can be much lower still, as Si₃N₄'s was at 100 K.", "at_300_k_w_per_m_k": 0.85, "along_x_y_and_z_at_300_k_w_per_m_k": [0.89, 0.809, 0.851], "by_temperature_w_per_m_k": {"100 K": 0.389, "150 K": 0.555, "200 K": 0.685, "250 K": 0.781, "300 K": 0.85, "400 K": 0.937, "500 K": 0.985, "600 K": 1.01}}, "dielectric_response": {"method": "Perturbation theory in r²SCAN+rVV10 by our DFT code, on a shifted 2×2×2 mesh, with the ions' part from the harmonic modes at Γ. One soft mode can dominate that part in a cell.", "known_error": "These weren't themselves checked against measurements. In 356 oxide cells both constants were a median 2% above those of a method in VASP, whose static constant erred by about 25% against measured oxides. That one was 1.6 to 1.8 times too high for five of nine films with much La or Zr, and only 0.4 to 0.6 of the four highest measured constants, those of Nb₂O₅, SrTa₂O₆, LaLuO₃ and a bismuth borate.", "electronic_dielectric_constant": 4.25, "static_dielectric_constant": 19.6, "mean_born_charges_e": {"Al": 3.14, "Hf": 4.96, "O": -2.42, "Ti": 4.67}}, "run_times": ["r²SCAN+rVV10 relaxation, perturbation theory with a field and Allen–Feldman sums in our DFT code (102 atoms): 866 s on 16 vCPUs (AMD EPYC)."]}